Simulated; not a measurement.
{"material": "amorphous Si₆₇C₂₂N₁₁ at 2.581 g/cm³", "family": "covalent amorphous films", "design": {"base": "Si", "second": "C", "second_percent": 22, "third": "N", "third_percent": 11, "fourth": null, "fourth_percent": 0, "packing": 102}, "nominal_atomic_percent": {"C": 22.0, "N": 11.0, "Si": 67.0}, "method": "One cell of this glass, which learned potentials quenched from the melt and DFT then relaxed. One cell's values scatter about the glass's. Springs hindered gas molecules from forming while it was hot, and where there is Si they also hinder any O from bonding to C or H. The density is an input. So fast a quench leaves far more dangling bonds than a real film has, and the composition may really crystallise or unmix. VASP then calculated the cells in r²SCAN+rVV10 at one k-point, without spin. A cell counts as relaxed if no force is over 0.15 eV/Å. A learned potential proposes how the ions follow a strain or a field, and directions in which it slides are pinned. That can leave one cell's modulus a fifth too high. The moduli are Voigt's averages, an upper bound. Neighbours are counted within 0.4 Å of the sum of their covalent radii but not across four-membered rings, and their means are over the atoms other than hydrogen. The mean bond length averages each kind of bond's median, and leaves out bonds to hydrogen. The formation energy is from the elements' crystals and molecules, whose runs had their own cutoff and k-meshes, with no correction. The electrons' responses are plain r²SCAN's. The spectrum is of independent electrons on a finer mesh, with the empty bands raised by HSE06's shift. The index is at 633 nm, from ε∞ in a finite field, with that spectrum's dispersion. A defect's absorption can pull a cell's index below √ε∞.", "check_against_measurements": {"summary": "Against measurements on deposited films, at their measured densities, this method's mean error, and its root-mean-square error in a change, were: Young's modulus 15% high and 31% (9 cases, and 4 with no value); index 31% high and 76% (10 cases, and 7 with no value); dielectric constant κ 4% low and 23% (13 cases, and 1 with no value). Over amorphous materials of all sorts, they were 1% high and 2% for 50 bond lengths, and 1% high and 13% for 53 coordination numbers. The index did no better than predicting no change. No formation energy or thermal conductivity was compared.", "properties": {"Young's modulus": {"bar": "missed, with an error in a change of 31%, against a bar of 22% and 143% for predicting no change", "least_change_taken_as_resolved": "37%"}, "dielectric constant κ": {"bar": "missed, with an error in a change of 23%, against a bar of 15% and 40% for predicting no change", "least_change_taken_as_resolved": "27%"}, "mean bond length": {"bar": "missed, with an error in a change of 2.7% among films, against a bar of 2% and 22% for predicting no change", "least_change_taken_as_resolved": "4%"}, "mean coordination number": {"bar": "missed, with an error in a change of 13% (15% among films), against a bar of 10% and 69% for predicting no change", "least_change_taken_as_resolved": "17%"}}, "failed": {"refractive index": "an error in a change of 76%, against a bar of 3.5% and 18% for predicting no change"}}, "atoms_in_the_cell": {"C": 22, "N": 10, "Si": 66}, "density_g_per_cm3": 2.581, "youngs_modulus_gpa": 189.778, "mean_coordination": 3.857, "mean_bond_length_angstrom": 2.076, "formation_energy_ev_per_atom": 0.031, "pressure_gpa": -3.52, "bulk_modulus_gpa": 105.605, "shear_modulus_gpa": 79.042, "failures": [], "structure_from_the_learned_potential": {"cubic_cell_side_angstrom": 11.325, "positions_angstrom": {"C": [[0.419, 6.065, 5.417], [7.707, 2.633, 1.567], [7.049, 8.569, 4.032], [1.27, 11.111, 10.656], [5.598, 9.821, 1.534], [10.245, 7.979, 3.956], [5.987, 2.72, 3.949], [6.44, 3.781, 6.829], [2.229, 8.414, 0.082], [9.86, 0.675, 0.887], [0.233, 10.118, 10.004], [9.056, 10.179, 5.569], [3.964, 5.0, 5.136], [7.101, 0.961, 5.954], [7.639, 0.036, 2.972], [2.245, 2.642, 10.596], [5.669, 1.512, 8.787], [4.74, 1.866, 1.231], [4.047, 2.117, 6.194], [4.821, 10.913, 4.264], [4.353, 10.623, 10.674], [3.902, 4.369, 8.203]], "N": [[2.006, 8.546, 4.898], [8.525, 8.843, 1.548], [4.518, 7.868, 5.409], [8.723, 1.99, 9.336], [5.994, 9.761, 6.632], [7.019, 0.525, 11.311], [2.963, 11.017, 1.86], [0.019, 9.48, 1.552], [5.745, 4.739, 1.576], [3.029, 2.427, 3.576]], "Si": [[1.015, 0.469, 5.709], [10.741, 1.596, 4.174], [9.86, 1.516, 8.05], [10.785, 4.882, 9.313], [3.132, 1.445, 2.107], [8.344, 5.523, 4.698], [6.723, 6.765, 3.569], [10.487, 6.103, 3.9], [3.995, 3.048, 11.219], [0.025, 6.128, 1.673], [3.545, 0.357, 5.603], [7.258, 5.75, 1.518], [2.715, 3.287, 7.127], [3.707, 7.222, 11.015], [7.193, 9.594, 2.457], [5.608, 9.201, 5.069], [0.854, 8.339, 10.055], [4.432, 6.569, 4.187], [4.154, 5.174, 0.925], [11.053, 10.773, 0.386], [1.422, 2.476, 0.96], [8.311, 7.598, 0.271], [3.079, 8.391, 6.299], [5.159, 3.329, 9.304], [7.056, 8.355, 9.739], [7.068, 4.462, 8.593], [11.003, 6.183, 7.196], [1.843, 4.736, 1.587], [10.808, 9.994, 6.361], [8.866, 3.664, 9.874], [4.279, 3.109, 4.625], [1.538, 3.372, 3.64], [8.809, 3.897, 1.025], [7.537, 10.637, 6.659], [2.81, 8.167, 3.352], [2.977, 5.754, 9.182], [10.402, 10.534, 8.592], [9.969, 9.194, 2.557], [5.806, 1.994, 6.971], [8.834, 1.927, 5.853], [5.028, 5.06, 6.833], [9.285, 11.023, 3.857], [10.45, 6.729, 10.847], [8.118, 0.904, 1.311], [1.513, 4.362, 10.411], [1.202, 8.16, 1.623], [2.019, 1.116, 9.551], [0.363, 8.056, 5.209], [4.14, 10.059, 2.74], [10.537, 2.18, 1.615], [8.669, 6.788, 6.679], [7.341, 0.916, 9.65], [6.368, 0.801, 4.191], [1.634, 7.32, 8.023], [2.706, 10.314, 0.206], [5.268, 9.018, 11.111], [7.321, 3.559, 5.168], [4.344, 10.196, 7.231], [8.14, 10.217, 8.834], [6.047, 3.042, 2.074], [5.437, 0.193, 0.572], [0.888, 1.838, 7.679], [8.709, 8.45, 5.009], [1.985, 4.835, 5.435], [4.221, 0.239, 9.089], [6.688, 6.665, 8.005]]}}, "structure_relaxed_by_dft": {"cubic_cell_side_angstrom": 11.325, "positions_angstrom": {"C": [[0.406, 6.045, 5.364], [7.757, 2.674, 1.683], [7.057, 8.574, 4.027], [1.298, 11.128, 10.684], [5.608, 9.827, 1.542], [10.241, 7.978, 3.944], [5.952, 2.713, 3.96], [6.405, 3.792, 6.807], [2.244, 8.404, 0.105], [9.894, 0.722, 0.889], [0.197, 10.128, 10.044], [9.094, 10.203, 5.558], [3.899, 4.979, 5.105], [7.102, 0.964, 5.955], [7.656, 0.046, 2.978], [2.355, 2.643, 10.546], [5.669, 1.529, 8.793], [4.743, 1.889, 1.253], [4.022, 2.091, 6.205], [4.827, 10.9, 4.287], [4.367, 10.646, 10.689], [3.864, 4.36, 8.215]], "N": [[2.018, 8.538, 4.908], [8.538, 8.853, 1.527], [4.514, 7.857, 5.412], [8.705, 2.02, 9.356], [6.046, 9.718, 6.635], [7.034, 0.554, 0.01], [2.951, 11.003, 1.874], [0.044, 9.477, 1.575], [5.739, 4.751, 1.587], [2.961, 2.357, 3.583]], "Si": [[1.065, 0.366, 5.859], [10.825, 1.492, 4.44], [9.827, 1.543, 8.072], [10.763, 4.856, 9.29], [3.131, 1.422, 2.1], [8.316, 5.516, 4.673], [6.709, 6.778, 3.543], [10.444, 6.096, 3.852], [4.069, 3.07, 11.224], [0.045, 6.13, 1.656], [3.557, 0.303, 5.655], [7.213, 5.814, 1.474], [2.699, 3.237, 7.135], [3.738, 7.214, 11.066], [7.205, 9.604, 2.458], [5.62, 9.189, 5.065], [0.849, 8.351, 10.085], [4.417, 6.548, 4.184], [4.12, 5.155, 0.975], [11.107, 10.782, 0.418], [1.463, 2.459, 0.85], [8.305, 7.621, 0.233], [3.091, 8.398, 6.323], [5.182, 3.36, 9.297], [7.042, 8.379, 9.705], [7.054, 4.495, 8.514], [11.013, 6.166, 7.192], [1.83, 4.685, 1.683], [10.805, 9.934, 6.42], [8.795, 3.73, 9.807], [4.234, 3.069, 4.62], [1.398, 3.198, 3.698], [8.695, 3.946, 0.902], [7.565, 10.646, 6.654], [2.849, 8.168, 3.373], [2.984, 5.764, 9.212], [10.373, 10.559, 8.624], [9.974, 9.189, 2.543], [5.791, 1.988, 6.966], [8.85, 1.969, 5.907], [4.982, 5.054, 6.808], [9.334, 11.045, 3.819], [10.459, 6.73, 10.838], [8.115, 0.958, 1.356], [1.508, 4.322, 10.392], [1.232, 8.164, 1.665], [2.053, 1.098, 9.544], [0.373, 8.036, 5.19], [4.157, 10.055, 2.749], [10.51, 2.376, 0.95], [8.659, 6.788, 6.654], [7.328, 0.939, 9.667], [6.366, 0.8, 4.195], [1.631, 7.333, 8.037], [2.723, 10.304, 0.219], [5.289, 9.038, 11.116], [7.302, 3.557, 5.156], [4.411, 10.14, 7.268], [8.118, 10.248, 8.848], [6.072, 3.049, 2.107], [5.453, 0.216, 0.586], [0.876, 1.827, 7.735], [8.71, 8.472, 5.005], [1.931, 4.779, 5.401], [4.249, 0.229, 9.077], [6.66, 6.695, 7.968]]}}, "run_times": ["melt and quenches on learned NEPs in LAMMPS, and an anneal on PET-MAD-S 1.6, 6 runs (98 to 102 atoms): 4,020 to 4,595 s each on 4 vCPUs (AMD EPYC).", "r²SCAN+rVV10 relaxation in VASP, 6 runs (98 to 102 atoms): 356 to 1,015 s each on 16 vCPUs (AMD EPYC, Intel Xeon).", "r²SCAN response to a field in VASP, with no result, 2 runs: 66 to 5,238 s each on 16 vCPUs (AMD EPYC, Intel Xeon).", "r²SCAN+rVV10 elastic constants in VASP, 6 runs (98 to 102 atoms): 555 to 1,325 s each on 16 vCPUs (AMD EPYC, Intel Xeon).", "HSE06 levels in VASP, 4 runs (98 to 102 atoms): 98 to 153 s each on 16 vCPUs (AMD EPYC).", "r²SCAN optical spectrum in VASP, 4 runs (98 to 102 atoms): 437 to 656 s each on 16 vCPUs (AMD EPYC, Intel Xeon).", "r²SCAN response to a field in VASP, 2 runs (102 atoms): 1,571 to 1,636 s each on 16 vCPUs (AMD EPYC).", "r²SCAN+rVV10 force constants in VASP, 2 runs (102 atoms): 343 to 433 s each on 16 vCPUs (Intel Xeon)."]}